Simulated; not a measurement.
{"formula": "C16H26Cl2N2O16", "space_group": "P-1", "property": "band gap", "method": {"name": "HSE06, without phonons or spin–orbit coupling, but for the values that name the coupling", "program": "dft", "known_error": ""}, "notes": ["Coordinates of k are in the reciprocal axes of the conventional cell."], "caution": "The crystal's structure or ground state is in some doubt; see the notes after the results.", "structure": {"cell": {"a": 7.844, "b": 8.118, "c": 10.314, "alpha": 97.02, "beta": 116.37, "gamma": 104.99}, "sites": [["C", "2i", -0.0055, 0.4216, 0.1966], ["C", "2i", 0.0424, 0.5038, 0.5828], ["C", "2i", 0.231, 0.0729, 0.3848], ["C", "2i", 0.2417, 0.9204, 0.4442], ["C", "2i", 0.2516, 0.0657, 0.2542], ["C", "2i", 0.2718, 0.784, 0.377], ["C", "2i", 0.2966, 0.6267, 0.4318], ["C", "2i", 0.2839, 0.9257, 0.1959], ["H", "2i", 0.0694, 0.4783, 0.8427], ["H", "2i", 0.0697, 0.3825, 0.605], ["H", "2i", 0.1263, 0.706, 0.8449], ["H", "2i", 0.1049, 0.4146, 0.1614], ["H", "2i", 0.1435, 0.3627, 0.397], ["H", "2i", 0.184, 0.6156, 0.6532], ["H", "2i", 0.2118, 1.0259, 0.6052], ["H", "2i", 0.2448, 0.1726, 0.2011], ["H", "2i", 0.3066, 0.9121, 0.0997], ["H", "2i", 0.3638, 0.6581, 0.5535], ["H", "2i", 0.3937, 0.5795, 0.3988], ["H", "2i", 0.4141, 0.4022, 0.7273], ["H", "2i", 0.4217, 0.427, 0.1544], ["O", "2i", 0.2085, 0.2676, 0.9627], ["O", "2i", 0.262, 1.0046, 0.8911], ["O", "2i", 0.2236, 0.2021, 0.7387], ["O", "2i", 0.2246, 0.9151, 0.5667], ["O", "2i", 0.2092, 0.1984, 0.4526], ["O", "2i", 0.2944, 0.7883, 0.2539], ["O", "2i", 0.5222, 0.2852, 0.9761], ["O", "2i", 0.4991, 0.5192, 0.7378], ["N", "2i", 0.1006, 0.4709, 0.3644], ["Cl", "2i", 0.3064, 0.189, 0.8944]], "relaxed_in": "r²SCAN+rVV10", "starting_structure": "a measured one from the Crystallography Open Database"}, "values": {"band_gap_eV": 3.89, "gap_type": "indirect", "valence_top_at": "Γ", "conduction_bottom_at": "zone-boundary point k = (0.5, 0, 0)", "least_direct_gap_eV": 3.94, "least_direct_gap_at": "zone-boundary point k = (0, 0, 0.5)", "band_gap_with_spin_orbit_eV": 3.89}, "ground_state": {"method": "r²SCAN+rVV10", "program": "dft", "energy_above_hull_meV_per_atom": 465, "band_gap_eV": 3.04, "magnetic_order": "none"}, "notes_on_the_results": {"notes": ["Spin–orbit coupling doesn't change the gap in r²SCAN on this structure, and so is taken not to change HSE06's.", "The remaining notes are on the crystal's structure and ground state.", "The crystal's relaxation moved far from the starting structure."]}, "run_times": {"this_property": ["HSE06 single point with band energies (62 atoms, 12 k-points, bands at 6 k-points): 39 s on 16 vCPUs (Intel Xeon).", "r²SCAN single point, 2 runs (62 atoms): 9 s (18 k-points) and 25 s (75 k-points) on 16 vCPUs (Intel Xeon).", "r²SCAN single point with band energies, 2 runs (62 atoms, 18 k-points): 19 s (bands at 94 k-points) and 28 s (bands at 37 k-points) on 16 vCPUs.", "r²SCAN+SOC single point with band energies (62 atoms, 18 k-points, with a search for the band edges over many further k-points): 47 s on 16 vCPUs (Intel Xeon).", "Together these used 45 vCPU-minutes.", "Of these, the runs added for a study of the band edges with spin–orbit coupling (methods run: r²SCAN, r²SCAN+SOC) used 34 vCPU-minutes.", "A calculation may also rest on runs that weren't added for it."]}}